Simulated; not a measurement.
{"formula": "Ag3SbS4", "space_group": "Pmn2_1", "property": "surface energy and band edges", "of": {"face": "(1 0 0)", "termination": "AgS, with AgSbS2 at 1.95 Å beneath it as cut"}, "method": {"name": "r²SCAN on a slab, with HSE06 for the band edges that are marked so", "program": "dft", "known_error": "In our tests on ten faces, ionisation energies were on average 0.4 eV off in HSE06 and 0.8 in r²SCAN, and up to 1.1 and 1.7 too low (MgO), and seven faces' affinities 0.3 and 0.4 eV off on average, and up to 0.9 and 1.2; the surface energy is untested."}, "notes": ["The cut parts a slightly buckled plane of atoms, and a face that ends in the whole plane can have very different values.", "The cut breaks 12.5 Ag–S (2.53 to 2.57 Å) bonds per nm², for the two new faces together.", "The slab is bare and stoichiometric. A learned potential (PET-OMat) chose its cut and starting positions, from which r²SCAN relaxed it, with its middle held. A reconstruction may have been missed.", "The values leave out spin–orbit coupling.", "The remaining notes are on the crystal's structure and ground state.", "r²SCAN puts Cu's and Ag's filled d levels too high, so such a compound's gap is typically 0.6 to 1.1 eV too narrow, and can close."], "caution": "Some of these results are doubtful; see the notes after them.", "values": {"surface_energy_J_per_m2": 0.31, "ionisation_energy_eV": 5.8, "electron_affinity_eV": 5.27, "ionisation_energy_hse06_eV": 6.23, "electron_affinity_hse06_eV": 5.03, "gap_at_face_eV": 0.52, "tensile_surface_stress_averaged_over_directions_N_per_m": 0.1, "outer_atoms_move_out_from_slab_middle_A": {"S": 0.04, "Ag": -0.8}}, "structure": {"cell": {"a": 8.063, "b": 7.106, "c": 6.762}, "sites": [["Ag", "2a", 0, 0.1532, 0], ["Ag", "4b", 0.2424, 0.3209, 0.4792], ["Sb", "2a", 0, 0.8233, 0.4928], ["S", "2a", 0, 0.1339, 0.6206], ["S", "2a", 0, 0.8206, 0.1428], ["S", "4b", 0.2404, 0.6618, 0.6065]], "relaxed_in": "r²SCAN", "starting_structure": "a calculated one from the Open Quantum Materials Database", "slab": {"atoms": 48, "thickness_A": 24.2, "surface_cell": {"a": 6.76, "b": 7.11, "gamma": 90.0}}}, "ground_state": {"method": "r²SCAN", "program": "dft", "energy_above_hull_meV_per_atom": 9, "magnetic_order": "none"}, "notes_on_the_results": {"notes": ["Relaxing moves Ag atoms by up to 1.3 Å, so the values are of a face that has rearranged, and may no longer end as it was cut."]}, "run_times": {"this_property": ["The learned potential PET-OMat, first guess at the structure, which DFT may not use (16 atoms): 11 s on 4 vCPUs (AMD EPYC).", "The learned potential PET-OMat, screening and relaxations of candidate slabs, 3 runs (at most 128 atoms): from 64 s (1 face) to 9.1 min (14 faces) on 16 vCPUs (AMD EPYC), summing to 11 min.", "r²SCAN relaxation in a fixed cell, 5 runs (cell with vacuum): from 26 s (32 atoms, 12 k-points, 5 steps) to 86 s (48 atoms, 16 k-points, 6 steps) on 16 vCPUs (AMD EPYC), summing to 4.1 min.", "r²SCAN single point, 5 runs (cell with vacuum): from 19 s (32 atoms, 20 k-points) to 44 s (48 atoms, 20 k-points) on 16 vCPUs (AMD EPYC), summing to 2.5 min.", "r²SCAN single point, 5 runs: from 33 s (16 atoms, 100 k-points) to 41 s (32 atoms, 9 k-points, cell with vacuum) on 4 vCPUs (AMD EPYC), summing to 3.0 min.", "r²SCAN single point with band energies, 2 runs (48 atoms, 20 k-points, bands at 16 k-points, cell with vacuum): 66 to 77 s each on 16 vCPUs (AMD EPYC).", "r²SCAN single point with band energies (16 atoms, 54 k-points, bands at 1 k-point): 22 s on 4 vCPUs (AMD EPYC).", "HSE06 single point with band energies (16 atoms, 54 k-points, bands at 1 k-point): 47 s on 16 vCPUs (AMD EPYC).", "HSE06 single point, 2 runs (32 atoms, cell with vacuum): 74 s (6 k-points) and 1.7 min (9 k-points) on 16 vCPUs (AMD EPYC).", "Together these used 6.7 vCPU-hours.", "These runs were for 3 cuts of its faces together."]}}